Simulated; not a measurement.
{"formula": "Ba2HoTaO6", "space_group": "I4/m", "property": "band gap", "method": {"name": "HSE06, without phonons or spin–orbit coupling, but for the values that name the coupling", "program": "our DFT code"}, "notes": ["Real 4f levels can lie within the gap, and absorb light below it.", "The remaining notes are on the crystal's structure and ground state.", "Ho is calculated as trivalent, with its 4f electrons held in the core, so their moment and levels are left out. Its PAW file is pslibrary's, regenerated with an added f projector that was set by agreement with VASP.", "The ground state's values with spin–orbit coupling are our DFT code's without it, plus the changes that VASP finds in r²SCAN, since our DFT code can't add it with our PAW files that hold 4f electrons in the core."], "caution": "The crystal's structure or ground state is in some doubt; see the notes after the results.", "values": {"band_gap_eV": 5.06, "gap_type": "direct", "valence_top_at": "Γ", "conduction_bottom_at": "Γ", "least_direct_gap_eV": 5.06, "band_gap_with_spin_orbit_eV": 4.95, "least_direct_gap_with_spin_orbit_eV": 4.95}, "structure": {"cell": {"a": 5.954, "c": 8.454}, "sites": [["Ba", "4d", 0, 0.5, 0.25], ["Ho", "2a", 0, 0, 0], ["Ta", "2b", 0, 0, 0.5], ["O", "4e", 0, 0, 0.2638], ["O", "8h", 0.2423, 0.2856, 0]], "relaxed_in": "r²SCAN", "starting_structure": "a calculated one from the Materials Project"}, "ground_state": {"method": "r²SCAN", "program": "our DFT code", "energy_above_hull_meV_per_atom": 0, "band_gap_eV": 4.08, "band_gap_with_spin_orbit_eV": 3.97, "magnetic_order_without_4f_moments": "none"}, "notes_on_the_results": {"notes": ["The gap with spin–orbit coupling is HSE06's, less the 0.11 eV that the coupling takes from the gap in VASP's r²SCAN on this structure. That is only an estimate, and may be too wide, since VASP's band edges weren't searched for. The least direct gap with it is estimated in the same way. The coupling can't be added in our DFT code, since our PAW files with 4f electrons in the core are only scalar-relativistic.", "The remaining notes are on the crystal's structure and ground state.", "The ground state's band edges weren't searched for again with spin–orbit coupling, so its gap with that may be too wide."], "on_the_method": {"known_error": "In our tests on 35 oxides of early transition metals to which it gave over 4 eV, HSE06's gap was always wider than the measured one, mostly an edge of absorption, by 1.0 eV on average."}}, "run_times": {"this_property": ["Our DFT code, HSE06 single point with band energies (10 atoms, 4×4×4 k-mesh, bands at 2 k-points): 62 s on 16 vCPUs (AMD EPYC)."]}}